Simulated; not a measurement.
{"formula": "MgMnSb2S4Br2", "space_group": "C2/m", "property": "effective masses", "method": {"name": "r²SCAN+rVV10 without spin–orbit coupling or phonons, as the bare bands' conductivity masses, averaged over each edge's carriers at 300 K", "program": "The DFT code and BoltzTraP2 26.3.1", "known_error": "We have no test on magnets or on bands as narrow as its holes', whose masses depend strongly on the functional, and whose real carriers often hop as small polarons."}, "notes": ["The layers lie in the bc plane.", "By the lengths of its bonds it only just counts as layered, so the mass within its layers needn't be that of separate sheets.", "A carrier's mass is the harmonic mean over directions.", "The distance to the next band is the least at one k-point, among the states within 0.1 eV of the edge.", "Spin–orbit coupling on its heavy atoms can change the masses markedly.", "The moments are held in their order, which a real crystal may have lost at 300 K. Another order, even of nearly the same energy, can halve or double a heavy mass.", "The remaining notes are on the crystal's structure and ground state.", "A non-collinear magnetic order, of which none was calculated, may be lower.", "Without a U, the gap in r²SCAN+rVV10 of a compound with moments on an open d shell can be several times too narrow.", "r²SCAN+rVV10 can choose the wrong magnetic order, or give one to a crystal that really has none."], "structure": {"cell": {"a": 12.587, "b": 3.834, "c": 9.543, "beta": 91.45}, "sites": [["Mg", "2a", 0, 0, 0], ["Mn", "2c", 0, 0, 0.5], ["Sb", "4i", 0.2906, 0, 0.6907], ["S", "4i", 0.0738, 0, 0.2592], ["S", "4i", 0.3609, 0, 0.4495], ["Br", "4i", 0.3668, 0, 0.0669]], "relaxed_in": "r²SCAN+rVV10", "starting_structure": "a calculated one from the Open Quantum Materials Database"}, "values": {"electron_mass_mₑ": 0.56, "electron_masses_by_direction_mₑ": {"along b": 0.22, "at 16° from the normal to the ab plane": 1.6, "at 16° from a": 7.4}, "electron_mass_within_layers_mₑ": 0.38, "electron_density_of_states_mass_mₑ": 1.6, "effective_density_of_conduction_states_at_300_K_per_cm3": 5.3e+19, "distance_to_the_next_conduction_band_of_its_spin_eV": 0.03, "hole_mass_mₑ": 3.3, "hole_masses_by_direction_mₑ": {"along b": 2.2, "normal to the bc plane": 2.9, "along c": 11}, "hole_mass_within_layers_mₑ": 3.6, "hole_density_of_states_mass_mₑ": 3.9, "effective_density_of_valence_states_at_300_K_per_cm3": 1.9e+20, "distance_to_the_next_valence_band_of_its_spin_eV": 0.09}, "ground_state": {"method": "r²SCAN+rVV10", "program": "dft", "energy_above_hull_meV_per_atom": 0, "magnetic_order": "antiferromagnetic"}, "notes_on_the_results": {"notes": ["The magnetic cell is twice as large as the crystal's primitive cell. That folds the bands, so the next band can be the same one, brought from another wavevector."]}, "run_times": {"this_property": ["r²SCAN+rVV10 single point with band energies, 7 runs (20 atoms, 80 k-points, spin-polarised): from 26 s (bands at 44 k-points) to 90 s (bands at 258 k-points) on 16 vCPUs, summing to 5.9 min.", "BoltzTraP2, band interpolation and Boltzmann transport (20 atoms, 10 bands, 791 irreducible k-points): 24 s on 4 vCPUs (AMD EPYC).", "Together these used 97 vCPU-minutes."]}}